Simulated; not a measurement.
{"material": "amorphous Si₄₅Zn₂₉Ti₁₆Al₁₀ oxide", "family": "silicate glasses and oxynitrides", "design": {"base": "Si", "second": "Al", "second_percent": 10, "third": "Ti", "third_percent": 16, "fourth": "Zn", "fourth_percent": 29, "nitrogen": 0}, "nominal_atomic_percent": {"Al": 3.76, "O": 62.41, "Si": 16.92, "Ti": 6.02, "Zn": 10.9}, "method": "One cell of this glass, which learned potentials quenched from the melt and DFT then relaxed. One cell's values scatter about the glass's. Springs kept the hot anions from pairing. So fast a quench leaves more disorder than a real glass has, and the composition may really crystallise or unmix. VASP then calculated the cells in r²SCAN+rVV10 at one k-point, without spin. A cell counts as relaxed if no force is over 0.15 eV/Å. A learned potential proposes how the ions follow a strain or a field, and directions in which it slides are pinned. That can leave one cell's modulus a fifth too high. The moduli are Voigt's averages, an upper bound. Neighbours are counted within 1.32 times the cation's usual distance to its three nearest anions, and their means are over the cations. The mean bond length averages each kind of bond's median. The formation energy is from the elements' crystals and molecules, whose runs had their own cutoff and k-meshes, with no correction. The electrons' responses are plain r²SCAN's. The spectrum is of independent electrons on a finer mesh, with the empty bands raised by HSE06's shift. Tauc's line is fitted where α is 30,000 to 200,000 per cm, and no gap is given where it ends well below the cells' lowest transitions. The index is at 633 nm, from ε∞ in a finite field, with that spectrum's dispersion.", "check_against_measurements": {"summary": "Against measurements on dense films and bulk glasses of oxides and oxynitrides, this method's mean error, and its root-mean-square error in a change, were: density 1% low and 5% (45 cases); Young's modulus 18% low and 21% (29 cases); index 1% high and 3% (34 cases); dielectric constant κ 3% low and 37% (76 cases); Tauc gap 13% low and 23% (31 cases, and 1 with no value). Over amorphous materials of all sorts, they were 1% high and 2% for 50 bond lengths, and 1% high and 13% for 53 coordination numbers. No formation energy or thermal conductivity was compared.", "properties": {"density": {"bar": "met", "least_change_taken_as_resolved": "12%"}, "Young's modulus": {"bar": "missed, with an error in a change of 21% (23% among films), against a bar of 11% and 64% for predicting no change", "least_change_taken_as_resolved": "26%"}, "refractive index": {"bar": "missed, with an error in a change of 4.1% among films, against a bar of 3.5% and 19% for predicting no change", "least_change_taken_as_resolved": "7%"}, "dielectric constant κ": {"bar": "missed, with an error in a change of 37% (45% among films), against a bar of 15% and 90% for predicting no change", "least_change_taken_as_resolved": "57%"}, "Tauc gap": {"bar": "missed, with an error in a change of 23%, against a bar of 9% and 39% for predicting no change", "least_change_taken_as_resolved": "26%"}, "mean bond length": {"bar": "missed, with an error in a change of 2.7% among films, against a bar of 2% and 22% for predicting no change", "least_change_taken_as_resolved": "4%"}, "mean coordination number": {"bar": "missed, with an error in a change of 13% (15% among films), against a bar of 10% and 69% for predicting no change", "least_change_taken_as_resolved": "17%"}}}, "atoms_in_the_cell": {"Al": 4, "O": 63, "Si": 17, "Ti": 6, "Zn": 11}, "density_g_per_cm3": 3.32, "youngs_modulus_gpa": 76.547, "mean_coordination": 4.184, "mean_bond_length_angstrom": 1.785, "formation_energy_ev_per_atom": -2.743, "static_dielectric_constant": 7.483, "refractive_index": 1.725, "tauc_gap_ev": 4.948, "bulk_modulus_gpa": 56.669, "shear_modulus_gpa": 30.021, "electronic_dielectric_constant": 2.905, "hse06_gap_between_levels_at_gamma_ev": 4.687, "failures": [], "structure_from_the_learned_potential": {"cubic_cell_side_angstrom": 10.917, "positions_angstrom": {"Al": [[8.866, 8.5, 8.86], [3.692, 0.402, 4.22], [9.303, 2.759, 4.762], [6.618, 7.259, 4.482]], "O": [[6.822, 10.579, 6.967], [6.778, 2.501, 0.166], [9.794, 6.922, 3.174], [1.562, 0.026, 0.68], [10.123, 0.021, 5.71], [10.339, 10.133, 2.907], [8.242, 4.446, 7.382], [0.786, 6.42, 7.752], [4.278, 4.772, 0.109], [2.41, 5.694, 2.274], [7.064, 6.427, 2.981], [5.025, 10.817, 3.149], [0.626, 8.039, 1.084], [0.375, 4.084, 2.579], [7.673, 10.744, 2.372], [6.102, 5.881, 7.961], [10.34, 8.252, 9.71], [2.349, 8.404, 3.122], [1.331, 1.642, 7.212], [2.26, 3.701, 9.697], [5.61, 7.306, 10.43], [3.637, 5.839, 8.487], [2.85, 0.083, 8.767], [8.084, 1.677, 5.354], [9.287, 9.727, 7.619], [4.229, 1.877, 4.953], [5.467, 3.694, 3.338], [8.471, 6.982, 8.167], [8.726, 1.861, 7.932], [8.77, 4.319, 4.302], [6.749, 9.041, 4.174], [5.557, 3.603, 9.039], [9.926, 2.002, 3.267], [7.428, 9.322, 9.459], [2.027, 0.392, 3.664], [2.565, 3.178, 1.378], [10.832, 3.067, 5.586], [0.985, 6.074, 5.114], [3.814, 10.073, 5.479], [10.841, 8.269, 5.961], [4.169, 2.071, 10.669], [10.667, 3.639, 8.149], [5.866, 8.815, 1.718], [7.03, 5.11, 0.09], [4.908, 8.919, 7.78], [7.502, 6.463, 5.761], [9.656, 6.251, 0.459], [3.491, 8.126, 0.656], [5.922, 0.985, 9.028], [1.016, 10.035, 7.462], [4.894, 9.932, 10.445], [10.897, 2.201, 0.783], [2.761, 3.732, 3.891], [9.699, 10.858, 0.52], [1.982, 4.131, 7.085], [0.305, 0.816, 9.469], [8.839, 3.606, 9.873], [8.777, 3.656, 1.553], [1.231, 6.245, 10.338], [4.388, 4.447, 5.676], [2.546, 7.78, 6.396], [8.633, 8.624, 1.414], [5.017, 7.4, 5.252]], "Si": [[3.293, 3.483, 10.893], [10.206, 2.976, 2.003], [10.562, 9.69, 6.644], [5.02, 8.546, 0.38], [1.368, 0.493, 8.316], [5.662, 2.245, 9.932], [10.843, 7.174, 10.766], [7.63, 5.978, 7.288], [1.039, 7.148, 6.353], [7.857, 3.718, 0.2], [2.012, 4.171, 2.501], [4.37, 3.357, 4.42], [0.727, 3.116, 6.969], [0.16, 0.703, 0.161], [6.322, 9.932, 2.827], [9.071, 3.403, 8.309], [9.108, 10.105, 1.856]], "Ti": [[8.381, 0.577, 6.695], [2.202, 7.382, 1.653], [6.027, 10.075, 8.777], [1.903, 5.363, 8.827], [5.562, 5.566, 9.974], [8.652, 6.901, 1.916]], "Zn": [[7.077, 4.547, 3.538], [3.288, 0.122, 10.667], [1.332, 9.947, 2.394], [3.404, 8.275, 4.652], [4.615, 7.072, 7.183], [10.222, 5.53, 4.328], [5.675, 9.591, 5.795], [4.722, 4.242, 7.491], [3.124, 9.618, 7.28], [2.487, 4.96, 5.44], [0.186, 0.609, 4.127]]}}, "structure_relaxed_by_dft": {"cubic_cell_side_angstrom": 10.915, "positions_angstrom": {"Al": [[8.868, 8.502, 8.871], [3.692, 0.395, 4.215], [9.289, 2.766, 4.763], [6.623, 7.258, 4.483]], "O": [[6.821, 10.583, 6.973], [6.788, 2.503, 0.181], [9.802, 6.949, 3.183], [1.56, 0.028, 0.669], [10.112, 0.03, 5.708], [10.333, 10.128, 2.898], [8.249, 4.447, 7.381], [0.786, 6.42, 7.75], [4.278, 4.771, 0.106], [2.425, 5.679, 2.29], [7.07, 6.426, 2.984], [5.015, 10.81, 3.136], [0.628, 8.024, 1.094], [0.375, 4.082, 2.587], [7.667, 10.736, 2.356], [6.107, 5.874, 7.974], [10.343, 8.247, 9.72], [2.328, 8.395, 3.135], [1.324, 1.646, 7.193], [2.258, 3.684, 9.685], [5.59, 7.31, 10.413], [3.631, 5.828, 8.473], [2.857, 0.099, 8.75], [8.067, 1.684, 5.353], [9.274, 9.72, 7.624], [4.24, 1.863, 4.954], [5.452, 3.7, 3.318], [8.478, 6.98, 8.183], [8.732, 1.861, 7.939], [8.765, 4.325, 4.289], [6.751, 9.04, 4.171], [5.569, 3.607, 9.05], [9.918, 2.001, 3.274], [7.431, 9.311, 9.48], [2.025, 0.387, 3.66], [2.558, 3.171, 1.375], [10.811, 3.081, 5.588], [0.989, 6.078, 5.109], [3.82, 10.066, 5.474], [10.832, 8.271, 5.96], [4.176, 2.073, 10.666], [10.674, 3.641, 8.157], [5.864, 8.801, 1.715], [7.028, 5.123, 0.095], [4.917, 8.922, 7.786], [7.504, 6.476, 5.772], [9.664, 6.233, 0.471], [3.477, 8.132, 0.669], [5.944, 0.982, 9.04], [1.001, 10.04, 7.462], [4.888, 9.932, 10.443], [10.881, 2.202, 0.782], [2.754, 3.711, 3.901], [9.694, 10.851, 0.508], [1.983, 4.139, 7.075], [0.305, 0.83, 9.459], [8.839, 3.621, 9.874], [8.772, 3.665, 1.562], [1.234, 6.227, 10.334], [4.4, 4.435, 5.673], [2.542, 7.794, 6.394], [8.636, 8.612, 1.397], [5.018, 7.39, 5.251]], "Si": [[3.292, 3.48, 10.887], [10.199, 2.977, 2.008], [10.544, 9.692, 6.643], [5.008, 8.541, 0.379], [1.367, 0.503, 8.304], [5.672, 2.244, 9.941], [10.849, 7.159, 10.769], [7.635, 5.98, 7.297], [1.036, 7.152, 6.351], [7.859, 3.731, 0.205], [2.015, 4.157, 2.509], [4.369, 3.345, 4.415], [0.729, 3.125, 6.963], [0.156, 0.709, 0.152], [6.318, 9.926, 2.821], [9.076, 3.405, 8.314], [9.104, 10.097, 1.844]], "Ti": [[8.37, 0.588, 6.695], [2.202, 7.368, 1.676], [6.035, 10.069, 8.786], [1.899, 5.347, 8.817], [5.564, 5.563, 9.975], [8.658, 6.897, 1.92]], "Zn": [[7.073, 4.542, 3.506], [3.286, 0.126, 10.655], [1.329, 9.939, 2.376], [3.413, 8.268, 4.644], [4.61, 7.074, 7.192], [10.227, 5.53, 4.313], [5.685, 9.6, 5.793], [4.736, 4.248, 7.492], [3.126, 9.619, 7.276], [2.509, 4.984, 5.435], [0.187, 0.607, 4.124]]}}, "run_times": ["melt and quench on the learned potential PET-MAD-S 1.6 (with VASP's single points, to correct its pressure), 6 runs (101 atoms): 6,538 to 7,785 s each on 4 vCPUs (AMD EPYC).", "r²SCAN+rVV10 relaxation in VASP, 6 runs (101 atoms): 734 to 1,823 s each on 16 vCPUs (AMD EPYC, Intel Xeon).", "r²SCAN response to a field in VASP, 4 runs (101 atoms): 1,402 to 2,472 s each on 16 vCPUs (AMD EPYC, Intel Xeon).", "r²SCAN+rVV10 force constants in VASP, 4 runs (101 atoms): 1,120 to 1,859 s each on 16 vCPUs (AMD EPYC, Intel Xeon).", "r²SCAN+rVV10 elastic constants in VASP, 5 runs (101 atoms): 2,259 to 2,854 s each on 16 vCPUs (AMD EPYC, Intel Xeon).", "HSE06 levels in VASP, 4 runs (101 atoms): 220 to 248 s each on 16 vCPUs (AMD EPYC).", "r²SCAN optical spectrum in VASP, 4 runs (101 atoms): 673 to 906 s each on 16 vCPUs (AMD EPYC, Intel Xeon).", "r²SCAN response to a field in VASP (again, by damped steps, as the Born charges had missed their sum rule), 2 runs (101 atoms): 2,201 to 3,002 s each on 16 vCPUs (AMD EPYC).", "r²SCAN+rVV10 elastic constants in VASP, with no result: 2,367 s on 16 vCPUs (AMD EPYC)."]}